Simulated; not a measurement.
{"formula": "Y2Pa2Se7", "space_group": "Imm2", "property": "effective masses", "method": {"name": "r²SCAN without spin–orbit coupling or phonons, as the bare bands' conductivity masses, averaged over each edge's carriers at 300 K", "program": "The DFT code and BoltzTraP2 26.3.1", "known_error": "We have no test on magnets or on bands as narrow as its holes', whose masses depend strongly on the functional, and whose real carriers often hop as small polarons."}, "notes": ["A carrier's mass is the harmonic mean over directions.", "The distance to the next band is the least at one k-point, among the states within 0.1 eV of the edge.", "The moments are held in their order, which a real crystal may have lost at 300 K. Another order, even of nearly the same energy, can halve or double a heavy mass.", "In reality an actinide's 5f bands are much changed by spin–orbit coupling and by correlation, which are left out, so the figures for any edge that is made of them are only a rough guide.", "The remaining notes are on the crystal's structure and ground state.", "Few compounds of Pa have been made, so a missing competing phase is likelier than usual.", "A partly filled 5f shell has several states in r²SCAN, and a calculation can end in one that is up to 0.1 eV per atom above the lowest, with another gap and another ranking of the magnetic orders.", "r²SCAN puts the filled 5f levels of protactinium too high and the empty ones too low, so the real gap may be much wider than r²SCAN's.", "The ground state's band edges weren't searched for again with spin–orbit coupling, so its gap with that may be too wide. The ground state's two gaps alone don't show whether spin–orbit coupling has inverted the bands.", "r²SCAN can choose the wrong magnetic order, or give one to a crystal that really has none."], "caution": "Some of these results are doubtful; see the notes after them.", "values": {"electron_mass_mₑ": 2.3, "electron_masses_by_direction_mₑ": {"along a": 1.1, "along c": 3.6, "along b": 12}, "electron_density_of_states_mass_mₑ": 2.2, "effective_density_of_conduction_states_at_300_K_per_cm3": 8.2e+19, "distance_to_the_next_conduction_band_of_its_spin_eV": 0.0, "hole_mass_mₑ": 5.2, "hole_masses_by_direction_mₑ": {"along a": 2.5, "along c": 7.9, "along b": 22}, "hole_density_of_states_mass_mₑ": 6.6, "effective_density_of_valence_states_at_300_K_per_cm3": 4.2e+20, "distance_to_the_next_valence_band_of_its_spin_eV": 0.0}, "structure": {"cell": {"a": 4.052, "b": 14.731, "c": 9.052}, "sites": [["Y", "2a", 0, 0, 0], ["Y", "2b", 0, 0.5, 0.0371], ["Pa", "4d", 0, 0.2394, 0.2352], ["Se", "2a", 0, 0, 0.3129], ["Se", "4d", 0, 0.1107, 0.7221], ["Se", "4d", 0, 0.317, 0.937], ["Se", "4d", 0, 0.3597, 0.5432]], "relaxed_in": "r²SCAN", "starting_structure": "a calculated one from the Alexandria database"}, "ground_state": {"method": "r²SCAN", "program": "dft", "energy_above_hull_meV_per_atom": 37, "magnetic_order": "antiferromagnetic"}, "notes_on_the_results": {"notes": ["The gap of these bands, 0.25 eV, is well under HSE06's, 0.46, so their edges may be other states than the real ones, or have other shapes.", "The magnetic cell is twice as large as the crystal's primitive cell. That folds the bands, so the next band can be the same one, brought from another wavevector.", "The remaining notes are on the crystal's structure and ground state.", "The ground state's moments on protactinium are the spins alone, without the orbital moments that spin–orbit coupling brings. The real moments on protactinium, and their order, may be quite different, or they may vanish."]}, "run_times": {"this_property": ["r²SCAN single point with band energies, 7 runs (22 atoms, 200 k-points, spin-polarised): from 62 s (bands at 1 k-point) to 8.2 min (bands at 320 k-points) on 16 vCPUs, summing to 29 min.", "BoltzTraP2, band interpolation and Boltzmann transport (22 atoms, 20 bands, 311 irreducible k-points): 7 s on 4 vCPUs (AMD EPYC).", "Together these used 7.8 vCPU-hours."]}}